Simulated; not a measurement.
{"formula": "Ti5Ir6Al", "space_group": "Immm", "property": "relaxed structure and formation energy", "method": {"name": "r²SCAN", "program": "our DFT code", "known_error": "On alloys and other crystals with few anions or none in our tests, it missed measured formation enthalpies by 0.05 eV per atom and volumes by 1.5% on average. Its competing phases and elements may have used any of our builds. Put on one zero, their energies agreed within 0.13 meV per atom in nine of ten, but about one magnetic run in fifty ended in another state."}, "notes": ["A learned potential took the relaxation's first steps, and DFT finished it. No distortion of lower symmetry was looked for, except any that an order of spins or orbitals brings, so the crystal may be unstable against one.", "The values with spin–orbit coupling rest on a further run, with no atom moved and the spins started along c. All the others leave it out. In our tests on six compounds, our DFT code and VASP differed by 0.01 eV per atom on average in the coupling's effect on the formation energy.", "The hull is built from a list of measured and predicted phases of these elements, in the same method. Most of those were relaxed by a learned potential and then loosely by DFT, which in a few left the potential's cell as it was.", "In our tests the cohesive energies of 22 transition metals missed by 0.4 eV per atom on average, and a compound carries its elements' errors in proportion.", "The states at the Fermi level are averaged over about 0.1 eV.", "A label such as Ti1 counts that element's sites, in the structure's order.", "The formation energy is relative to ω-Ti (lower in r²SCAN than its usual form), fcc Ir and fcc Al.", "Our list of phases has no other structure of this formula, so none was compared.", "r²SCAN can give a metal moments that are too large, or that the real one lacks, and can choose the wrong order."], "values": {"formation_energy_eV_per_atom": -0.998, "energy_above_hull_meV_per_atom": 0, "cohesive_energy_eV_per_atom": 6.81, "band_gap_eV": 0.0, "states_at_fermi_level_per_eV_per_atom": 0.52, "unenhanced_sommerfeld_coefficient_mJ_per_K2_per_mol_of_atoms": 1.22, "density_g_per_cm3": 13.43, "volume_Å3_per_atom": 14.63, "magnetic_order": "antiferromagnetic", "kind_of_order_is_decided_in_this_method": true, "net_moment_μB_per_formula_unit": 0.0, "formation_energy_with_spin_orbit_eV_per_atom": -0.986, "band_gap_with_spin_orbit_eV": 0.0, "states_at_fermi_level_with_spin_orbit_per_eV_per_atom": 0.54, "dimensions_of_bonding": 3, "is_polar": false, "nearest_neighbours_Å": {"Ir–Al": 2.59, "Ti–Ir": 2.63}, "neighbours": {"Ti1": "8 Ir (4 at 2.75 and 4 at 2.80 Å) and 4 Ti at 2.80 Å [cuboctahedron]", "Ti2": "8 Ir (4 at 2.63, 2 at 2.65 and 2 at 2.66 Å), 4 Ti (2 at 2.99 and 2 at 3.43 Å) and 2 Al at 3.00 Å", "Ti3": "8 Ir (2 at 2.64, 2 at 2.75 and 4 at 2.76 Å) and 6 Ti (2 at 2.80, 2 at 2.99 and 2 at 3.43 Å)", "Ir1": "2 Al at 2.59 Å, 6 Ti (2 at 2.64, 2 at 2.66 and 2 at 2.80 Å) and 5 Ir (4 at 2.94 and 1 at 3.10 Å)", "Ir2": "1 Al at 2.62 Å, 7 Ti at 2.63 to 2.76 Å and 4 Ir (2 at 2.92 and 2 at 2.94 Å)", "Al": "8 Ir (4 at 2.59 and 4 at 2.62 Å) and 4 Ti at 3.00 Å"}, "lowest_mixture_of_other_formulas": [{"formula": "TiIr", "space_group": "Cmmm", "share_of_atoms": 0.667, "formation_energy_eV_per_atom": -0.957, "structure_is_from": "OQMD"}, {"formula": "Ir2TiAl", "space_group": "I4/mmm", "share_of_atoms": 0.333, "formation_energy_eV_per_atom": -1.078, "structure_is_from": "OQMD"}], "energy_above_that_mixture_meV_per_atom": -1}, "structure": {"cell": {"a": 4.16, "b": 6.833, "c": 12.354}, "sites": [["Ti", "2a", 0, 0, 0], ["Ti", "4i", 0, 0, 0.3252], ["Ti", "4j", 0.5, 0, 0.1516], ["Ir", "4h", 0, 0.2267, 0.5], ["Ir", "8l", 0, 0.264, 0.1676], ["Al", "2d", 0.5, 0, 0.5]], "relaxed_in": "r²SCAN", "before_relaxation": {"source": "a calculated one from the Alexandria database", "space_group": "Immm", "cell": {"a": 4.19, "b": 6.847, "c": 12.423}, "sites": [["Ti", "2a", 0, 0, 0], ["Ti", "4i", 0, 0, 0.3253], ["Ti", "4j", 0.5, 0, 0.154], ["Ir", "4h", 0, 0.2292, 0.5], ["Ir", "8l", 0, 0.2631, 0.167], ["Al", "2d", 0.5, 0, 0.5]]}}, "notes_on_the_results": {"notes": ["The relaxed crystal is itself among the listed phases, one from Alexandria."]}, "run_times": {"relaxation_and_ground_state": ["The learned potential PET-MAD, first guess at the structure, which DFT may not use (12 atoms): 19 s on 4 vCPUs (AMD EPYC).", "Our DFT code, r²SCAN single point, 6 runs (12 atoms): from 10 s (192 k-points, light settings) to 29 s (192 k-points, spin-polarised, light settings) on 4 vCPUs (AMD EPYC), summing to 1.9 min.", "Our DFT code, r²SCAN single point, 11 runs (spin-polarised): from 10 s (12 atoms, 288 k-points, light settings) to 38 s (24 atoms, 96 k-points, light settings) on 16 vCPUs (AMD EPYC), summing to 5.1 min.", "Our DFT code, r²SCAN relaxation, 2 runs (spin-polarised, 6 steps): 21 s (12 atoms, 243 k-points) and 63 s (24 atoms, 240 k-points) on 16 vCPUs (AMD EPYC).", "Our DFT code, r²SCAN single point with band energies (24 atoms, 240 k-points, bands at 120 k-points, spin-polarised): 73 s on 16 vCPUs (AMD EPYC).", "Our DFT code, r²SCAN single point with density of states (24 atoms, 64 k-points, 512-point k-mesh for the density of states, spin-polarised): 32 s on 16 vCPUs (AMD EPYC).", "Our DFT code, r²SCAN+SOC single point with density of states (24 atoms, 64 k-points, 512-point k-mesh for the density of states): 2.5 min on 16 vCPUs (AMD EPYC).", "Together these used 3.0 vCPU-hours."]}}